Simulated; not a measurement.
{"material": "Tl on AlGaSb₂(001)", "family": "semiconductors under one contact", "design": {"semiconductor": "AlGaSb2", "face": "(001)", "contact": "Tl"}, "name": "Tl on AlGaSb₂(001)", "semiconductor": "AlGaSb2", "semiconductor_face": "(001)", "contact": "Tl", "contact_structure": "hcp", "contact_space_group": "P6_3/mmc", "spin": "none, so any magnetic order is left out", "terminating_element": null, "segregated_element": null, "method": "Periodic cells of alternating semiconductor and contact, each with two interfaces and its own orientation of the contact, which takes the strain. The learned potential PET-MAD chose each cell's endings and arrangement. Our DFT code then relaxed all but the semiconductor's middle in r²SCAN (PAW, 480 eV). A barrier joins r²SCAN's Fermi level to the bulk's HSE06 band edges through the electrostatic potential in that middle, with spin–orbit coupling in the valence edge. It and the interface energy are means of the cell's two interfaces. The interface energy is against the bulk semiconductor and the strained contact, whose strain energy is the learned potential's, at the chemical potentials given, which are in the middle of any range that is left free, and against the pure element for any added atoms. That with no reservoir has each cell at the potentials that favour it least, of those that the two crystals allow with the difference between the two mixed elements held as given. A relaxation has settled once its forces are under 0.12 eV/Å and the next step promises under 0.03 eV, or once they are under 0.35 eV/Å and two steps have gained under 0.03 eV.", "check_against_measurements": {"summary": "The calculated electron barriers were compared with 84 published values, for cleanly laid metals and a few silicides on 16 semiconductors, and their difference between two semiconductors under one contact was 0.42 eV off (root mean square), or 0.38 eV without two partly finished cases. Diamond, SiC, GaN and ZnO were then set aside, as their barriers had been 0.6 to 1.2 eV off in separate checks of changing the contact, and on the other eleven it was 0.30 eV off, against 0.58 eV for predicting none, with barriers that were 0.16 eV too low on average, and nearly 0.4 eV on ZnS, ZnTe and CdTe. The difference between two contacts on one III–V crystal was worse than predicting none, and so was that between two nitrides or other such compounds on Si or Ge. On Ge, counting a later comparison, six of the seven contacts that were calculated under 0.35 eV measure 0.49 to 0.60. The ordered alloys, InAs, GaSb, AlSb, AlP, BP, BAs, BeTe, CdSe, the polar faces of CdS, compound contacts on any of these but Si and Ge, hole barriers, interface energies and the effect of changing the face are unchecked.", "properties": {"electron barrier": {"bar": "missed, with an error in a change of 0.42 eV, against a bar of 0.40 and 1.50 for predicting no change, once two partly finished cases are counted", "least_change_taken_as_resolved": "0.45 eV"}}, "failed": {"a barrier's change between two contacts on one III–V crystal": "an error in a change of 0.22 eV, against a bar of 0.40 and 0.17 for predicting no change", "a barrier's change between two nitrides or other such compounds on Si or Ge": "an error in a change of 0.36 eV, against a bar of 0.40 and 0.26 for predicting no change"}}, "notes": ["every interface is clean and at 0 K; the search lets the outer 3 to 4 Å of each crystal mix, which for a reactive metal can take up most or all of the contact, as that may be only 11 Å thick", "the search is short and can miss the lowest arrangement, and the barriers have no image lowering or band bending", "the k-mesh is shifted to leave out the zone's centre, so states at a band's very edge aren't sampled; a negative barrier means that the Fermi level lies in the band, and its size is rough", "VASP supplied the band edges' small steps from the k-mesh to the true extrema, and the spin–orbit shift", "the two mixed elements' chemical potentials differ as the energies of formation of AlSb and GaSb do, or as nearly as the contact allows", "AlGaSb₂ is an ordered crystal, which stands for the alloy with equal parts", "a parent compound's calculated gap is 0.2 to 0.4 eV too narrow, so this crystal's is probably narrower than the real alloy's"], "caution": "Some of these results are doubtful; see the notes after them.", "electron_barrier_eV": 0.65, "hole_barrier_eV": 0.19, "hse06_band_gap_eV": 0.85, "interface_energy_J_per_m2": 0.47, "interface_energy_with_no_reservoir_J_per_m2": 0.6, "values_are": "means over the cells", "cells_without_a_result": 0, "barrier_standard_error_eV": 0.1, "barrier_standard_error_is": "from the 0.14 eV by which such a contact's cells usually scatter", "chemical_potentials_against_the_elements_eV": {"Al": -0.3, "Ga": -0.23, "Sb": -0.23, "Tl": 0.0}, "cells": [{"contact_face": "(0001)", "contact_strains_percent": [0.7, -3.1], "area_angstrom2": 95.0, "formula": "Al20Ga20Sb47Tl46", "electron_barrier_eV": 0.69, "hole_barrier_eV": 0.15, "interface_energy_J_per_m2": 0.5, "k_mesh": [4, 2, 1], "largest_force_eV_per_angstrom": 0.053, "relaxation_settled": true, "thickest_mixed_layer_angstrom": 0.1, "contact_atoms": 46, "contact_atoms_over_3.6_angstrom_from_the_semiconductors": 31, "structure_from_the_learned_potential": {"lattice_angstrom": [[4.358, 4.358, 0.0], [-13.075, 8.716, 0.0], [1.425, 1.399, 42.289]], "species": ["Tl", "Tl", "Tl", "Tl", "Tl", "Tl", "Tl", "Tl", "Tl", "Tl", "Tl", "Tl", "Tl", "Tl", "Sb", "Sb", "Sb", "Sb", "Sb", "Sb", "Al", "Al", "Al", "Al", "Al", "Sb", "Sb", "Sb", "Sb", "Sb", "Ga", "Ga", "Ga", "Ga", "Ga", "Sb", "Sb", "Sb", "Sb", "Sb", "Al", "Al", "Al", "Al", "Al", "Sb", "Sb", "Sb", "Sb", "Sb", "Ga", "Ga", "Ga", "Ga", "Ga", "Sb", "Sb", "Sb", "Sb", "Sb", "Al", "Al", "Al", "Al", "Al", "Sb", "Sb", "Sb", "Sb", "Sb", "Ga", "Ga", "Ga", "Ga", "Ga", "Sb", "Sb", "Sb", "Sb", "Sb", "Al", "Al", "Al", "Al", "Al", "Sb", "Sb", "Sb", "Sb", "Sb", "Ga", "Ga", "Ga", "Ga", "Ga", "Sb", "Sb", "Sb", "Sb", "Sb", "Sb", "Tl", "Tl", "Tl", "Tl", "Tl", "Tl", "Tl", "Tl", "Tl", "Tl", "Tl", "Tl", "Tl", "Tl", "Tl", "Tl", "Tl", "Tl", "Tl", "Tl", "Tl", "Tl", "Tl", "Tl", "Tl", "Tl", "Tl", "Tl", "Tl", "Tl", "Tl", "Tl"], "cartesian_positions_angstrom": [[-0.273, 3.952, -17.444], [-11.023, 10.081, -16.764], [-5.306, 8.396, -16.545], [-8.486, 7.592, -16.869], [-1.361, 0.408, -16.873], [-7.391, 11.111, -16.957], [-6.251, 4.931, -16.228], [-3.571, 2.92, -17.194], [-2.688, 6.086, -16.731], [-8.792, 9.797, -14.284], [0.038, 3.202, -14.353], [-8.749, 6.151, -13.823], [0.078, 6.882, -13.935], [-4.299, 6.555, -13.723], [-8.725, 13.006, -13.855], [-6.485, 4.36, -12.472], [-2.11, 4.381, -12.453], [-6.59, 8.704, -12.439], [-10.776, 8.711, -12.212], [2.026, 4.382, -12.24], [-6.539, 6.513, -10.839], [-2.152, 6.554, -10.845], [-2.178, 2.299, -10.779], [-6.537, 10.785, -10.763], [2.161, 2.198, -10.691], [-4.347, 6.543, -9.281], [-0.006, 6.559, -9.241], [-8.699, 6.514, -9.243], [-8.705, 10.889, -9.205], [-0.03, 2.185, -9.194], [-8.716, 8.691, -7.696], [-4.362, 4.38, -7.709], [-4.355, 8.696, -7.706], [-0.002, -0.003, -7.68], [-0.002, 4.386, -7.693], [-10.896, 8.716, -6.152], [-6.537, 4.358, -6.152], [-6.537, 8.716, -6.152], [2.179, 4.358, -6.152], [-2.179, 4.358, -6.152], [-6.537, 10.896, -4.608], [-2.179, 6.537, -4.608], [-6.537, 6.537, -4.608], [-10.896, 10.896, -4.608], [-2.179, 2.179, -4.608], [-8.716, 6.537, -3.064], [0.0, 6.537, -3.064], [-4.358, 6.537, -3.064], [-8.716, 10.896, -3.064], [0.0, 2.179, -3.064], [-8.716, 8.716, -1.532], [-4.358, 4.358, -1.532], [-4.358, 8.716, -1.532], [0.0, 0.0, -1.532], [0.0, 4.358, -1.532], [-10.896, 8.716, 0.0], [-6.537, 4.358, 0.0], [-6.537, 8.716, 0.0], [2.179, 4.358, 0.0], [-2.179, 4.358, 0.0], [-6.537, 10.896, 1.544], [-2.179, 6.537, 1.544], [-6.537, 6.537, 1.544], [-10.896, 10.896, 1.544], [-2.179, 2.179, 1.544], [-8.716, 6.537, 3.088], [0.0, 6.537, 3.088], [-4.358, 6.537, 3.088], [-8.716, 10.896, 3.088], [0.0, 2.179, 3.088], [-8.716, 8.716, 4.62], [-4.358, 4.358, 4.62], [-4.358, 8.716, 4.62], [0.0, 0.0, 4.62], [0.0, 4.358, 4.62], [-10.896, 8.716, 6.152], [-6.537, 4.358, 6.152], [-6.537, 8.716, 6.152], [2.179, 4.358, 6.152], [-2.179, 4.358, 6.152], [-6.544, 10.896, 7.678], [-2.157, 6.535, 7.698], [-6.518, 6.536, 7.69], [-10.929, 10.896, 7.696], [-2.201, 2.181, 7.704], [-8.726, 10.906, 9.205], [-8.716, 6.512, 9.2], [-4.335, 6.526, 9.233], [-0.03, 2.182, 9.255], [-0.003, 6.539, 9.281], [-8.71, 8.703, 10.695], [-4.252, 8.708, 10.765], [4.242, 4.342, 10.782], [-0.02, 4.35, 10.84], [-4.337, 4.38, 10.833], [-6.519, 8.519, 12.239], [-10.897, 8.819, 12.236], [2.153, 4.307, 12.479], [-2.176, 8.788, 12.445], [-2.188, 4.373, 12.489], [-6.442, 10.853, 13.83], [-0.049, 6.578, 13.688], [-0.296, 2.134, 13.779], [-3.941, 6.624, 13.932], [-9.643, 10.811, 14.246], [-7.618, 6.551, 14.378], [1.18, 4.711, 16.233], [-2.344, 3.932, 16.129], [-7.358, 8.633, 16.931], [-6.34, 12.009, 16.922], [-4.062, 9.254, 17.181], [-0.035, 1.266, 16.954], [-1.499, 7.098, 16.745], [-5.105, 5.964, 17.033], [3.258, 2.286, 17.341], [2.937, 4.441, 19.834], [1.9, 0.907, 19.961], [0.713, 6.942, 19.203], [-0.294, 3.625, 19.261], [-2.017, 8.994, 20.034], [-2.933, 5.807, 19.598], [-8.632, 7.198, 19.761], [-5.407, 8.046, 20.087], [-7.616, 10.676, 19.834], [-1.684, 2.359, 22.154], [1.577, 3.028, 22.531], [-4.265, 4.506, 22.569], [-0.767, 5.673, 22.082], [-6.752, 6.747, 22.903], [-3.406, 7.715, 22.955], [-8.99, 9.353, 22.505], [-5.637, 10.316, 22.61], [-8.166, 12.708, 22.734]]}, "structure_relaxed_in_r2scan": {"lattice_angstrom": [[4.358, 4.358, 0.0], [-13.075, 8.716, 0.0], [1.595, 1.838, 42.052]], "species": ["Tl", "Tl", "Tl", "Tl", "Tl", "Tl", "Tl", "Tl", "Tl", "Tl", "Tl", "Tl", "Tl", "Tl", "Sb", "Sb", "Sb", "Sb", "Sb", "Sb", "Al", "Al", "Al", "Al", "Al", "Sb", "Sb", "Sb", "Sb", "Sb", "Ga", "Ga", "Ga", "Ga", "Ga", "Sb", "Sb", "Sb", "Sb", "Sb", "Al", "Al", "Al", "Al", "Al", "Sb", "Sb", "Sb", "Sb", "Sb", "Ga", "Ga", "Ga", "Ga", "Ga", "Sb", "Sb", "Sb", "Sb", "Sb", "Al", "Al", "Al", "Al", "Al", "Sb", "Sb", "Sb", "Sb", "Sb", "Ga", "Ga", "Ga", "Ga", "Ga", "Sb", "Sb", "Sb", "Sb", "Sb", "Al", "Al", "Al", "Al", "Al", "Sb", "Sb", "Sb", "Sb", "Sb", "Ga", "Ga", "Ga", "Ga", "Ga", "Sb", "Sb", "Sb", "Sb", "Sb", "Sb", "Tl", "Tl", "Tl", "Tl", "Tl", "Tl", "Tl", "Tl", "Tl", "Tl", "Tl", "Tl", "Tl", "Tl", "Tl", "Tl", "Tl", "Tl", "Tl", "Tl", "Tl", "Tl", "Tl", "Tl", "Tl", "Tl", "Tl", "Tl", "Tl", "Tl", "Tl", "Tl"], "cartesian_positions_angstrom": [[-0.238, 4.054, -17.619], [-11.167, 9.981, -16.478], [-5.422, 8.308, -16.358], [-8.51, 7.595, -16.974], [-1.426, 0.274, -16.846], [-7.305, 11.08, -17.017], [-6.246, 4.93, -15.994], [-3.447, 3.05, -17.292], [-2.594, 6.23, -16.689], [-8.737, 9.74, -14.299], [0.003, 3.329, -14.39], [-8.748, 6.106, -13.868], [0.069, 6.963, -13.977], [-4.266, 6.567, -13.694], [-8.745, 12.942, -13.829], [-6.483, 4.362, -12.458], [-2.144, 4.366, -12.422], [-6.575, 8.726, -12.429], [-10.771, 8.728, -12.233], [2.002, 4.369, -12.243], [-6.53, 6.523, -10.827], [-2.147, 6.55, -10.819], [-2.172, 2.266, -10.763], [-6.534, 10.821, -10.757], [2.171, 2.202, -10.69], [-4.344, 6.549, -9.264], [0.0, 6.555, -9.22], [-8.693, 6.524, -9.235], [-8.7, 10.894, -9.194], [-0.02, 2.182, -9.184], [-8.711, 8.7, -7.688], [-4.361, 4.378, -7.697], [-4.353, 8.706, -7.695], [-0.0, -0.002, -7.67], [-0.002, 4.377, -7.682], [-10.896, 8.716, -6.152], [-6.537, 4.358, -6.152], [-6.537, 8.716, -6.152], [2.179, 4.358, -6.152], [-2.179, 4.358, -6.152], [-6.537, 10.896, -4.608], [-2.179, 6.537, -4.608], [-6.537, 6.537, -4.608], [-10.896, 10.896, -4.608], [-2.179, 2.179, -4.608], [-8.716, 6.537, -3.064], [0.0, 6.537, -3.064], [-4.358, 6.537, -3.064], [-8.716, 10.896, -3.064], [0.0, 2.179, -3.064], [-8.716, 8.716, -1.532], [-4.358, 4.358, -1.532], [-4.358, 8.716, -1.532], [0.0, 0.0, -1.532], [0.0, 4.358, -1.532], [-10.896, 8.716, 0.0], [-6.537, 4.358, 0.0], [-6.537, 8.716, 0.0], [2.179, 4.358, 0.0], [-2.179, 4.358, 0.0], [-6.537, 10.896, 1.544], [-2.179, 6.537, 1.544], [-6.537, 6.537, 1.544], [-10.896, 10.896, 1.544], [-2.179, 2.179, 1.544], [-8.716, 6.537, 3.088], [0.0, 6.537, 3.088], [-4.358, 6.537, 3.088], [-8.716, 10.896, 3.088], [0.0, 2.179, 3.088], [-8.716, 8.716, 4.62], [-4.358, 4.358, 4.62], [-4.358, 8.716, 4.62], [0.0, 0.0, 4.62], [0.0, 4.358, 4.62], [-10.896, 8.716, 6.152], [-6.537, 4.358, 6.152], [-6.537, 8.716, 6.152], [2.179, 4.358, 6.152], [-2.179, 4.358, 6.152], [-6.548, 10.895, 7.684], [-2.171, 6.533, 7.704], [-6.539, 6.532, 7.7], [-10.927, 10.898, 7.704], [-2.199, 2.182, 7.713], [-8.73, 10.899, 9.22], [-8.733, 6.512, 9.224], [-4.351, 6.527, 9.241], [-0.027, 2.181, 9.272], [-0.012, 6.536, 9.288], [-8.723, 8.707, 10.72], [-4.31, 8.705, 10.781], [4.259, 4.333, 10.787], [-0.036, 4.352, 10.849], [-4.369, 4.381, 10.828], [-6.561, 8.496, 12.265], [-10.902, 8.821, 12.255], [2.16, 4.295, 12.447], [-2.21, 8.812, 12.423], [-2.213, 4.373, 12.471], [-6.475, 10.846, 13.83], [-0.178, 6.62, 13.715], [-0.44, 2.105, 13.812], [-3.867, 6.643, 13.998], [-9.759, 10.822, 14.307], [-7.593, 6.533, 14.433], [1.178, 4.63, 15.992], [-2.386, 3.974, 15.974], [-7.392, 8.655, 16.955], [-6.331, 12.049, 16.821], [-4.204, 9.02, 17.379], [-0.185, 1.158, 17.039], [-1.591, 6.974, 16.816], [-5.328, 5.794, 17.157], [3.125, 2.203, 17.502], [2.708, 4.397, 19.854], [1.632, 0.922, 20.019], [0.811, 7.038, 18.864], [-0.296, 3.778, 18.884], [-2.071, 8.841, 20.134], [-2.988, 5.773, 19.499], [-8.617, 7.142, 19.538], [-5.518, 7.873, 20.208], [-7.49, 10.772, 19.706], [-1.322, 2.581, 21.838], [1.79, 3.125, 22.617], [-4.03, 4.546, 22.376], [-0.542, 5.828, 21.702], [-6.542, 6.719, 23.059], [-3.269, 7.703, 23.043], [-8.822, 9.419, 22.182], [-5.355, 10.443, 22.429], [-8.052, 12.678, 22.804]]}}, {"contact_face": "(0001)", "contact_strains_percent": [4.6, 0.7], "area_angstrom2": 57.0, "formula": "Al12Ga12Sb28Tl26", "electron_barrier_eV": 0.61, "hole_barrier_eV": 0.24, "interface_energy_J_per_m2": 0.44, "k_mesh": [4, 4, 1], "largest_force_eV_per_angstrom": 0.094, "relaxation_settled": true, "thickest_mixed_layer_angstrom": 0.0, "contact_atoms": 26, "contact_atoms_over_3.6_angstrom_from_the_semiconductors": 19, "structure_from_the_learned_potential": {"lattice_angstrom": [[4.358, 4.358, 0.0], [-8.716, 4.358, 0.0], [-0.628, 2.133, 41.385]], "species": ["Tl", "Tl", "Tl", "Tl", "Tl", "Tl", "Tl", "Tl", "Sb", "Sb", "Sb", "Al", "Al", "Al", "Sb", "Sb", "Sb", "Ga", "Ga", "Ga", "Sb", "Sb", "Sb", "Al", "Al", "Al", "Sb", "Sb", "Sb", "Ga", "Ga", "Ga", "Sb", "Sb", "Sb", "Al", "Al", "Al", "Sb", "Sb", "Sb", "Ga", "Ga", "Ga", "Sb", "Sb", "Sb", "Al", "Al", "Al", "Sb", "Sb", "Sb", "Ga", "Ga", "Ga", "Sb", "Sb", "Sb", "Sb", "Tl", "Tl", "Tl", "Tl", "Tl", "Tl", "Tl", "Tl", "Tl", "Tl", "Tl", "Tl", "Tl", "Tl", "Tl", "Tl", "Tl", "Tl"], "cartesian_positions_angstrom": [[-2.294, 2.08, -16.723], [-4.671, 4.864, -16.458], [-7.744, 3.804, -16.366], [-1.376, 5.202, -15.71], [1.789, 3.291, -15.696], [-4.077, 2.924, -13.777], [-0.333, 1.473, -13.908], [-4.342, 6.501, -13.462], [1.603, 4.354, -12.365], [-1.554, 4.365, -12.367], [-6.587, 4.372, -12.39], [-2.166, 2.179, -10.808], [2.108, 2.18, -10.78], [-2.108, 6.554, -10.794], [-4.354, 6.531, -9.292], [-0.025, 2.128, -9.195], [-4.326, 2.236, -9.21], [-4.361, 4.398, -7.685], [0.002, -0.045, -7.686], [-0.001, 4.363, -7.715], [-6.537, 4.358, -6.152], [2.179, 4.358, -6.152], [-2.179, 4.358, -6.152], [-2.179, 6.537, -4.608], [-6.537, 6.537, -4.608], [-2.179, 2.179, -4.608], [-4.358, 2.179, -3.064], [-4.358, 6.537, -3.064], [0.0, 2.179, -3.064], [-4.358, 4.358, -1.532], [0.0, 0.0, -1.532], [0.0, 4.358, -1.532], [-6.537, 4.358, 0.0], [2.179, 4.358, 0.0], [-2.179, 4.358, 0.0], [-2.179, 6.537, 1.544], [-6.537, 6.537, 1.544], [-2.179, 2.179, 1.544], [-4.358, 2.179, 3.088], [-4.358, 6.537, 3.088], [0.0, 2.179, 3.088], [-4.358, 4.358, 4.62], [0.0, 0.0, 4.62], [0.0, 4.358, 4.62], [-6.537, 4.358, 6.152], [2.179, 4.358, 6.152], [-2.179, 4.358, 6.152], [-2.182, 6.536, 7.689], [-6.55, 6.535, 7.693], [-2.18, 2.181, 7.689], [-4.362, 6.555, 9.23], [0.0, 6.508, 9.23], [-0.012, 2.173, 9.244], [-4.356, 4.349, 10.719], [0.082, 4.345, 10.804], [4.285, 4.359, 10.805], [-2.183, 4.203, 12.283], [-6.528, 4.516, 12.294], [2.182, 4.322, 12.49], [-2.267, 6.538, 13.883], [-0.048, 2.148, 13.954], [-3.432, 2.188, 14.383], [-5.36, 6.484, 14.478], [-3.538, 8.566, 16.787], [-1.255, 5.587, 16.956], [-4.478, 4.596, 17.088], [1.563, 3.407, 16.933], [-1.786, 2.276, 17.224], [-2.596, 4.25, 20.079], [0.796, 5.234, 19.73], [-5.181, 6.895, 19.453], [-1.788, 7.591, 19.651], [0.211, 1.578, 19.733], [-0.812, 5.935, 22.676], [-1.691, 2.153, 22.422], [-3.648, 8.204, 22.327], [-4.934, 5.019, 22.247], [1.542, 3.331, 22.294]]}, "structure_relaxed_in_r2scan": {"lattice_angstrom": [[4.358, 4.358, 0.0], [-8.716, 4.358, 0.0], [-0.588, 2.136, 41.244]], "species": ["Tl", "Tl", "Tl", "Tl", "Tl", "Tl", "Tl", "Tl", "Sb", "Sb", "Sb", "Al", "Al", "Al", "Sb", "Sb", "Sb", "Ga", "Ga", "Ga", "Sb", "Sb", "Sb", "Al", "Al", "Al", "Sb", "Sb", "Sb", "Ga", "Ga", "Ga", "Sb", "Sb", "Sb", "Al", "Al", "Al", "Sb", "Sb", "Sb", "Ga", "Ga", "Ga", "Sb", "Sb", "Sb", "Al", "Al", "Al", "Sb", "Sb", "Sb", "Ga", "Ga", "Ga", "Sb", "Sb", "Sb", "Sb", "Tl", "Tl", "Tl", "Tl", "Tl", "Tl", "Tl", "Tl", "Tl", "Tl", "Tl", "Tl", "Tl", "Tl", "Tl", "Tl", "Tl", "Tl"], "cartesian_positions_angstrom": [[-2.206, 2.035, -16.714], [-4.583, 4.789, -16.492], [-7.785, 3.895, -16.374], [-1.33, 5.316, -15.875], [1.702, 3.154, -15.976], [-4.084, 2.936, -13.741], [-0.305, 1.46, -13.876], [-4.379, 6.522, -13.544], [1.6, 4.378, -12.32], [-1.563, 4.349, -12.341], [-6.593, 4.366, -12.385], [-2.168, 2.182, -10.757], [2.111, 2.173, -10.768], [-2.114, 6.553, -10.78], [-4.354, 6.533, -9.279], [-0.018, 2.135, -9.172], [-4.336, 2.236, -9.184], [-4.364, 4.4, -7.675], [0.005, -0.042, -7.678], [0.0, 4.366, -7.698], [-6.537, 4.358, -6.152], [2.179, 4.358, -6.152], [-2.179, 4.358, -6.152], [-2.179, 6.537, -4.608], [-6.537, 6.537, -4.608], [-2.179, 2.179, -4.608], [-4.358, 2.179, -3.064], [-4.358, 6.537, -3.064], [0.0, 2.179, -3.064], [-4.358, 4.358, -1.532], [0.0, 0.0, -1.532], [0.0, 4.358, -1.532], [-6.537, 4.358, 0.0], [2.179, 4.358, 0.0], [-2.179, 4.358, 0.0], [-2.179, 6.537, 1.544], [-6.537, 6.537, 1.544], [-2.179, 2.179, 1.544], [-4.358, 2.179, 3.088], [-4.358, 6.537, 3.088], [0.0, 2.179, 3.088], [-4.358, 4.358, 4.62], [0.0, 0.0, 4.62], [0.0, 4.358, 4.62], [-6.537, 4.358, 6.152], [2.179, 4.358, 6.152], [-2.179, 4.358, 6.152], [-2.183, 6.536, 7.697], [-6.549, 6.535, 7.7], [-2.176, 2.178, 7.696], [-4.369, 6.544, 9.236], [0.002, 6.502, 9.231], [-0.008, 2.169, 9.255], [-4.368, 4.339, 10.726], [0.053, 4.344, 10.809], [4.266, 4.345, 10.806], [-2.204, 4.187, 12.285], [-6.544, 4.493, 12.272], [2.158, 4.324, 12.484], [-2.227, 6.522, 13.88], [-0.034, 2.135, 13.979], [-3.404, 2.174, 14.436], [-5.352, 6.458, 14.431], [-3.507, 8.563, 16.895], [-1.262, 5.594, 17.076], [-4.545, 4.676, 17.236], [1.624, 3.415, 16.947], [-1.881, 2.354, 17.336], [-2.498, 4.318, 20.156], [0.905, 5.206, 19.734], [-5.141, 6.992, 19.501], [-1.774, 7.616, 19.65], [0.247, 1.684, 19.628], [-0.844, 5.944, 22.536], [-1.72, 2.064, 22.283], [-3.706, 8.263, 22.258], [-4.88, 4.964, 22.155], [1.517, 3.237, 22.26]]}}], "notes_on_the_results": {"notes": ["in cells 1 and 2 the two interfaces together are rich in the semiconductor's anions, as the search could choose among a face's endings and add atoms; a real contact with fewer to draw on could have another barrier", "the search could add or remove atoms at the chemical potentials given, as if from a reservoir, and the interface energy includes what that gained; had the two crystals been their only source, with pure elements left over or the alloy's proportions shifted, the same cells would give 0.60 J/m², or less if those elements reacted in turn", "in cell 1 the thin contact has sheared, changed its structure or lost its order, as most atoms in its middle have left its crystal's sites, and the interface energy includes what that gained", "along (001) this ordered alloy is a stack of pure planes, and the search tried only three of each face's four endings, so which parent compound's layer meets the contact, and a surplus of up to a plane, may come from that limit or from only a slight preference"]}, "run_times": ["structure search with the learned potential PET-MAD, 2 runs (78 to 133 atoms): 662 to 1,089 s each on 16 vCPUs (AMD EPYC).", "r²SCAN relaxation in our DFT code, 2 runs (78 to 133 atoms): 52 to 707 s each on 16 vCPUs (AMD EPYC, Intel Xeon).", "r²SCAN single point in our DFT code (133 atoms): 922 s on 16 vCPUs (Intel Xeon).", "r²SCAN single point in our DFT code (78 atoms): 84 s on 16 vCPUs (AMD EPYC)."]}